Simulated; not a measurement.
{"formula": "CaScRh2", "space_group": "P4/mmm", "property": "plasma frequency and Fermi velocity", "method": {"name": "r²SCAN", "program": "The DFT code and BoltzTraP2 26.3.1", "known_error": "In our tests on 28 metals, its plasma frequencies missed the measured ones by 13% in the median and were mostly too high, most of all in the magnets Fe and FeSn, at 1.7 and 2.6 times the measured."}, "notes": ["BoltzTraP2 interpolated the bands from 660 irreducible k-points. The sums over the Fermi surface are at 300 K, without spin–orbit coupling. The plasma frequency is Drude's, unscreened. All electrons are taken to have one mean free path λ, which isn't calculated. Correlations that make electrons heavier are left out."], "structure": {"cell": {"a": 3.255, "c": 6.808}, "sites": [["Ca", "1a", 0, 0, 0], ["Sc", "1b", 0, 0, 0.5], ["Rh", "2h", 0.5, 0.5, 0.2799]], "relaxed_in": "r²SCAN", "starting_structure": "a calculated one from the Alexandria database"}, "values": {"plasma_frequency_eV": 5.82, "rms_fermi_velocity_1e5_m_per_s": 8.33, "resistivity_times_mean_free_path_1e-16_ohm_m2": 12.5, "lowest_plasma_frequency_eV": 5.57, "highest_plasma_frequency_eV": 5.95, "resistivity_times_mean_free_path_along_best_axis_1e-16_ohm_m2": 11.8, "resistivity_times_mean_free_path_along_worst_axis_1e-16_ohm_m2": 14.0}, "ground_state": {"method": "r²SCAN", "program": "dft", "energy_above_hull_meV_per_atom": 20, "magnetic_order": "none"}, "notes_on_the_results": {"notes": ["The plasma frequency is 5.95 eV in the ab plane and 5.57 along c, with a root mean square of 5.82. On their own k-mesh, these sums have 0.34 states per eV and atom at the Fermi level.", "The resistivity times λ is 11.8 × 10⁻¹⁶ Ω m² in the ab plane and 14.0 along c, with a harmonic mean of 12.5."]}, "run_times": {"this_property": ["r²SCAN single point with band energies, 5 runs (4 atoms, 576 k-points): from 9 s (bands at 108 k-points) to 18 s (bands at 660 k-points) on 4 vCPUs (AMD EPYC), summing to 65 s.", "BoltzTraP2, band interpolation and Boltzmann transport, 3 runs (4 atoms, 6 bands): from 13 s (108 irreducible k-points) to 16 s (256 irreducible k-points) on 4 vCPUs (AMD EPYC), summing to 43 s.", "Together these used 7.2 vCPU-minutes."]}}